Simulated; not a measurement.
{"formula": "La8Ag", "space_group": "I4/mmm", "property": "orbital make-up of the electronic states", "method": {"name": "r²SCAN, with Löwdin's projections of the states", "program": "our DFT code", "known_error": "In our tests on 61 crystals, our DFT code and VASP agreed within 0.05 eV on a centre and 1 point on a share nine times in ten, but another choice of orbitals often changes a share by 10 to 60% of itself, and typically moves a centre by 0.1 eV, or by 0.3 for an early metal's d and 0.7 for a metal's p."}, "notes": ["Our DFT code projects the states on free atoms' orbitals, made orthogonal by Löwdin's method, and our own script averages over energy, so counts and shares are approximate.", "A shell's centre is the mean energy of the middle 80% of its filled states, over all its element's atoms, and its marks are the means around their 10% and 90% points. Its count includes its share of the bonds, so a formally empty shell has one too.", "Energies are from the Fermi level, and states are counted down to −12 eV, or −17 for La 5d. A shell may have gaps between its marks, so its centre is a mean and needn't be a level. Weight in a distant band can pull a mark far out, and the centre too.", "Densities of states are of both spins, and are converged to about 5%, except beside narrow peaks and in dips. Those at the Fermi level are averaged over about 0.1 eV, so beside a steep edge they take in its tail.", "The rest of the states lies in shells that aren't named, such as most elements' outer s, or in no orbital, as between the atoms. Most metals' empty p shells aren't projected on, so their neighbours' counts and shares take in part of that weight.", "The d shell of La is wide enough to take in part of the neighbours' states, so its weight in the filled states and at the Fermi level can be too high.", "The f shell of La is empty in the free atom, so its count is mixed in from other states, and its weight in the filled states and at the Fermi level depends much on the projection."], "values": {"filled_shells": {"La 5d": {"electrons_per_atom": 2.3, "centre_eV": -0.95, "lower_mark_eV": -2.1, "upper_mark_eV": -0.2}, "La 4f": {"electrons_per_atom": 0.1, "centre_eV": -0.64, "lower_mark_eV": -1.6, "upper_mark_eV": -0.1}, "Ag 4d": {"electrons_per_atom": 9.8, "centre_eV": -4.59, "lower_mark_eV": -4.7, "upper_mark_eV": -4.5}}, "states_at_the_fermi_level_per_eV_per_atom": 1.37, "mean_states_per_eV_per_atom_in_ranges_from_the_fermi_level": {"−1.5 to 0 eV": 1.43, "−0.3 to 0 eV": 1.18, "0 to 0.3 eV": 1.39, "0 to 1.5 eV": 1.63}, "shares_at_the_fermi_level_percent": {"La 5d": 79, "La 4f": 9, "Ag 4d": 1, "the rest": 12}, "states_at_the_fermi_level_per_eV_per_atom_of_its_element": {"La 5d": 1.21, "La 4f": 0.14, "Ag 4d": 0.086}}, "structure": {"cell": {"a": 10.877, "c": 5.172}, "sites": [["La", "8h", 0.3286, 0.3286, 0], ["La", "8i", 0.3109, 0, 0], ["Ag", "2a", 0, 0, 0]], "relaxed_in": "r²SCAN", "starting_structure": "a calculated one from the Alexandria database"}, "ground_state": {"method": "r²SCAN", "program": "our DFT code", "energy_above_hull_meV_per_atom": 76, "magnetic_order": "none"}, "notes_on_the_results": {"notes": ["Within 1.5 eV of the Fermi level the density of states, per eV and atom and averaged over about 0.1 eV, is highest (2.09) at +1.25 eV. Within 1.5 eV of the Fermi level it is lowest (1.08) at −0.25 eV."]}, "run_times": {"this_property": ["Our DFT code, r²SCAN single point with density of states (9 atoms, 8×8×8 k-mesh, 14×14×14 k-mesh for the density of states): 32 s on 16 vCPUs (AMD EPYC)."]}}